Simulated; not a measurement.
{"formula": "Ba2BeZrS5", "space_group": "Cmc2_1", "property": "refractive index and optical absorption", "method": {"name": "r²SCAN+rVV10 by independent particles, moved to HSE06's gap, without excitons, local fields, phonons or spin–orbit coupling", "program": "dft", "known_error": "In our tests on 54 crystals with direct gaps over 1.2 eV, it missed the refractive index measured below the gap by 3% on average, while Abbe numbers were about a quarter too high, and absorption near the edge was often only half the measured."}, "notes": ["The onsets share the error of HSE06's gap. In our tests on 150 semiconductors to which it gave 1 to 4 eV, HSE06 missed the measured gap by 0.3 eV on average, and was up to about 1 eV too narrow in ionic ones.", "The remaining notes are on the crystal's structure and ground state.", "The gap in r²SCAN+rVV10 is typically 20 to 30% too narrow, by our tests."], "caution": "Some of these results are doubtful; see the notes after them.", "structure": {"cell": {"a": 3.919, "b": 17.315, "c": 12.8}, "sites": [["Ba", "4a", 0, 0.1182, 0], ["Ba", "4a", 0, 0.1241, 0.3584], ["Be", "4a", 0, 0.4386, 0.2675], ["Zr", "4a", 0, 0.1939, 0.6668], ["S", "4a", 0, 0.0458, 0.6806], ["S", "4a", 0, 0.3035, 0.0345], ["S", "4a", 0, 0.3138, 0.3061], ["S", "4a", 0, 0.3373, 0.6783], ["S", "4a", 0, 0.4966, 0.4058]], "relaxed_in": "r²SCAN+rVV10", "starting_structure": "a calculated one from the Alexandria database"}, "values": {"refractive_index_at_long_wavelengths": 2.41, "electronic_permittivity": 5.82, "refractive_index_at_589_nm": 2.62, "refractive_index_at_589_nm_by_polarisation": {"along a": 2.7, "along b": 2.68, "along c": 2.46}, "birefringence_at_long_wavelengths": 0.147, "birefringence_at_589_nm": 0.237, "abbe_number": null, "onset_of_direct_absorption_at_1_per_μm_eV": 2.59, "onset_above_band_gap_eV": 0.8, "onset_of_direct_absorption_at_10_per_μm_eV": 3.21, "direct_absorption_at_589_nm_per_μm": 0.21, "efficiency_of_an_ideal_solar_cell_0.5_μm_thick_by_direct_absorption_percent": 11.8}, "ground_state": {"method": "r²SCAN+rVV10", "program": "dft", "energy_above_hull_meV_per_atom": 56, "magnetic_order": "none"}, "notes_on_the_results": {"notes": ["Every transition is moved up by 0.57 eV, which makes the least direct gap 1.91 eV, as in HSE06. The band gap in HSE06 is 1.79 eV, and without phonons nothing is absorbed between the two.", "The transition across r²SCAN+rVV10's least direct gap, at Γ, is forbidden or nearly so: its Kane energy 2|p|²/m is under 0.01 eV. The first transition at that point whose mean Kane energy is 1 eV or more lies 1.33 eV higher.", "Direct absorption that is under 1 per μm, but can still matter in a thick piece, begins at the least direct gap of 1.91 eV.", "Some polarisation reaches 1 per μm at 2.16 eV, and each has done so by 2.52 eV. But they don't all reach it at once until 3.02 eV. By axis, it is first reached at 2.16 eV along a, 2.46 eV along b and 2.52 eV along c.", "Up to 9 eV, the mean ε₂, smoothed by 0.1 eV, has peaks of 5.2 at 4.2 eV and 8.3 at 7.3 eV.", "Light of 589 nm lies above the direct gap, so the index there is the real part of a complex one, which we haven't tested and which can change fast with the wavelength. The mean index rises by 0.1813 from 656 to 486 nm, for an Abbe number of 8.9, which doesn't count, since the crystal absorbs at or near those wavelengths.", "Sunlight (AM1.5G) offers 20.0 mA/cm² above the band gap of 1.79 eV, of which a film 500 nm thick on a mirror, with no reflection at its front, absorbs 8.8 by direct transitions. With only the radiative loss of a perfect absorber with that gap, a film's efficiency would be 11.8%."]}, "run_times": {"this_property": ["HSE06 single point with band energies (18 atoms, 60 k-points, bands at 3 k-points): 43 s on 32 vCPUs (Intel Xeon).", "r²SCAN+rVV10 single point with independent-particle optics (18 atoms, 81 k-points, 174 bands, k·p interpolation between the k-points): 51 s on 16 vCPUs (Intel Xeon).", "r²SCAN+rVV10 single point with independent-particle optics (18 atoms, 81 k-points, 1 k-point for the optics, 57 empty bands): 28 s on 16 vCPUs (Intel Xeon).", "Together these used 44 vCPU-minutes."]}}